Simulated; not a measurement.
{"formula": "Li3Ce3MnSe8", "space_group": "R-3m", "property": "Bader charges", "method": {"name": "r²SCAN, with Bader's analysis of the density", "program": "our DFT code", "known_error": "In our tests on over 100 crystals, our DFT code's and VASP's mean charges of an element differed by 0.01 e in the median, and by about 0.3 e at most, in perchlorates, where our DFT code's match a calculation with all the electrons."}, "notes": ["Sites are numbered by element in the order of the structure's list, and are given only where an element's atoms differ by 0.05 e or more.", "A Bader charge is not an oxidation state: in a salt it's usually smaller, and in an alloy it also counts how the atoms share the space.", "Our own script averages the atoms' charges, and gives any maximum of the density on a bond between two like atoms of a non-metal or metalloid to those atoms.", "Electrons between the atoms, as in an electride, count as an atom's unless the density has a maximum there.", "The remaining notes are on the crystal's structure and ground state.", "r²SCAN leaves the 4f electron of trivalent Ce at the Fermi level, which can make an insulator a metal. A partly filled 4f shell has several states in r²SCAN, and a calculation can end in one that is up to 0.1 eV per atom above the lowest.", "Without a U, r²SCAN can turn an insulating sulfide or selenide with moments into a metal, as r²SCAN did GaV₄S₈ in our tests, though most such metals had no gap in HSE06 either.", "r²SCAN can give a metal moments that are too large, or that the real one lacks, and can choose the wrong order."], "caution": "The crystal's structure or ground state is in some doubt; see the notes after the results.", "values": {"mean_charges_e": {"Li": 0.91, "Ce": 1.83, "Mn": 1.21, "Se": -1.18}, "charges_of_unlike_sites_e": {"Se1": -1.28, "Se2": -1.15}, "mean_basin_volumes_Å3": {"Li": 4.0, "Ce": 20.4, "Mn": 12.0, "Se": 36.3}}, "structure": {"cell": {"a": 8.25, "c": 19.183}, "sites": [["Li", "9d", 0.5, 0, 0.5], ["Ce", "9e", 0.5, 0, 0], ["Mn", "3a", 0, 0, 0], ["Se", "6c", 0, 0, 0.2464], ["Se", "18h", 0.1528, 0.8472, 0.0805]], "relaxed_in": "r²SCAN", "starting_structure": "a calculated one from the Alexandria database"}, "ground_state": {"method": "r²SCAN", "program": "our DFT code", "energy_above_hull_meV_per_atom": 56, "magnetic_order": "ferromagnetic"}, "notes_on_the_results": {"notes": ["The remaining notes are on the crystal's structure and ground state.", "The Mn ions lie on a symmetry axis and, by a rough count from the net moment, may have their d level partly filled. Uniform strains that split it led to no clearly lower state, but no run started from a Jahn–Teller distortion that alternates from ion to ion. So r²SCAN could have missed a gap that needs such a distortion, or an order of the orbitals or charges.", "The ground state's Fermi level lies about 0.4 eV below a gap of about 0.3 eV, with 2 holes between them for every 15 atoms."]}, "run_times": {"this_property": ["Our DFT code, r²SCAN single point with Bader charges (15 atoms, 7×7×7 k-mesh, spin-polarised): 5.3 min on 16 vCPUs (Intel Xeon)."]}}